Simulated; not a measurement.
{"step": "C• + HF → C–F + H", "site": "a dangling bond on C, backed by three Si", "place": "0.8 Å into the 4H-SiC from interface 2, the C face, (000-1), of 4H-SiC under SiO₂", "stack": "SiO₂ on the polar faces of 4H-SiC", "series": ["a molecule that passivates one dangling bond and frees an H atom (at H185, a dangling bond on C, backed by three Si) in a stack of SiO₂ on the polar faces of 4H-SiC, by the molecule", "the step X• + HF → X–F + H (X is the site's own atom), at the dangling bonds in a stack of SiO₂ on the polar faces of 4H-SiC"], "model": "The clean cell has 282 atoms and is 11.1 × 11.1 Å in the plane. It repeats 15 Å of 4H-SiC and 11 Å of amorphous SiO₂, with no vacuum. In the plane the 4H-SiC has r²SCAN's lattice constant (a = 3.078 Å). The film is one small, fully bonded network of about 2.2 g/cm³, which stands in for the glass. Interface 1 has 11 Si–O bonds to the film, with one C adatom on three Si. Interface 2 has eight C–Si and three C–O bonds to the film. The cell is one of 48 networks that were annealed by switching bonds under a model of springs, with eight H atoms on chosen sorts of site. The learned potential PET-MAD relaxed the lowest, and r²SCAN chose among eight for a low energy, a clean gap, a small field in the channel and a usual density. The cell was aged until 47 anneals and pushes with PET-MAD proposed nothing that r²SCAN put 0.01 eV lower. r²SCAN then relaxed its atoms and its period. A real interface has many local structures, and this is only one.", "method": "Plane-wave PAW DFT in our DFT code, with waves that fade out about a cutoff of 510 eV and end at 561, the one k-point (¼, ¼, ¼) and 0.01 eV of Gaussian smearing. A model of springs sketched routes for this step, with its possible partners and the sides from which they meet. A learned potential followed those, and proposed 2 routes. The meta-GGA r²SCAN took a single point at each one's top, and relaxed the ends of the lowest 1, with all atoms free in a fixed lattice. It ran a climbing-image nudged elastic band of five inner images on 1 of them. The screened hybrid HSE06 then relaxed that route's ends and band again. The values in the double range-separated hybrid HISS and the long-range corrected hybrid LC-ωPBE are single points on HSE06's structures. The values in r²SCAN+rVV10 and the GGA RPBE are single points on r²SCAN's structures. The periodic images of each stage's fitted dipole are removed by this study's own model of layered dielectrics. Every functional's start, top and end were solved with a search for lower electronic states. This is one step at one site of one model, and another mechanism can be lower. The energies have no vibrations, tunnelling or temperature.", "known_errors": "Against 10 measured activation energies of H₂'s reaction with dangling bonds and of the H's loss, with zero-point terms, HSE06 was 0.35 eV off on average (16% of their size). That missed our marks, but beat predicting no change between like cases. The others' mean misses were: HISS 0.36 eV (17%), r²SCAN 0.39 eV (18%). At the Si and Ge of a channel, its barriers counted from H₂ in the gas were on average 0.33 eV too low (21%), and its energies to free an H atom 0.48 eV too high (18%). Some of the measured barriers count from H₂ dissolved in the oxide, which could move that first error by 0.1 eV (6%) either way. Those are all in Si, SiGe, SiC or SiO₂, and no other material's, passivant's or step's energy was checked. In 162 cases drawn at random, a wider search from another seed found a top over 0.1 eV lower in r²SCAN for 11, by up to 1.05 eV (65% of its barrier). In 124 cases, VASP's r²SCAN barrier on the same structures differed by 0.01 eV on average (0.9%). A site alone was relaxed once from the clean stack's structure, with no search for lower forms. ", "conventions": "The reaction energy is the end's less the start's. Each is this route's own local minimum, with the reactants or the products side by side, and their lowest form can lie well under it. Atoms keep their numbers in the clean stack, but for added ones and the site's own H, which follow those, and z runs across the layers. Each near atom is given in one periodic image, so a bond may cross the cell's edge. An IAO charge is an atom's charge in our DFT code's intrinsic atomic orbitals.", "bonds_in_HSE06": {"broken": ["F283–H284"], "formed": ["C4–F283"]}, "barrier_eV": {"HSE06": 2.65, "HISS": 2.89, "LC-ωPBE": 2.85, "r²SCAN": 2.51, "r²SCAN+rVV10": 2.48, "RPBE": 2.34}, "reverse_barrier_eV": {"HSE06": 1.09, "HISS": 1.28, "LC-ωPBE": 1.35, "r²SCAN": 0.91, "r²SCAN+rVV10": 0.92, "RPBE": 0.92}, "reaction_energy_eV": {"HSE06": 1.55, "HISS": 1.62, "LC-ωPBE": 1.49, "r²SCAN": 1.59, "r²SCAN+rVV10": 1.56, "RPBE": 1.42}, "eV over the neutral dangling bond alone and HF in the gas": {"start": {"HSE06": 0.72, "HISS": 0.64, "LC-ωPBE": 0.72, "r²SCAN": 0.51, "r²SCAN+rVV10": 0.33, "RPBE": 1.27}, "top": {"HSE06": 3.37, "HISS": 3.54, "LC-ωPBE": 3.56, "r²SCAN": 3.01, "r²SCAN+rVV10": 2.8, "RPBE": 3.61}, "end": {"HSE06": 2.28, "HISS": 2.26, "LC-ωPBE": 2.21, "r²SCAN": 2.1, "r²SCAN+rVV10": 1.89, "RPBE": 2.69}}, "eV over the neutral passivated site alone and a free H atom": {"start": {"HSE06": -1.47, "HISS": -1.55, "LC-ωPBE": -1.41, "r²SCAN": -1.65, "r²SCAN+rVV10": -1.7, "RPBE": -1.2}, "top": {"HSE06": 1.18, "HISS": 1.34, "LC-ωPBE": 1.44, "r²SCAN": 0.86, "r²SCAN+rVV10": 0.78, "RPBE": 1.14}, "end": {"HSE06": 0.09, "HISS": 0.07, "LC-ωPBE": 0.08, "r²SCAN": -0.05, "r²SCAN+rVV10": -0.14, "RPBE": 0.22}}, "reaction_energy_between_the_separated_parts_eV": {"HSE06": 2.19, "HISS": 2.19, "LC-ωPBE": 2.13, "r²SCAN": 2.16, "r²SCAN+rVV10": 2.02, "RPBE": 2.47}, "agreement_of_the_functionals": {"spread_of_the_barrier": "0.55 eV, or 21% of HSE06's barrier", "all_give_the_reaction_energy_one_sign": true}, "paths": {"HSE06": {"distance_along_it_angstrom": [0.0, 0.59, 1.25, 2.23, 3.19, 4.3, 5.36], "uncorrected_energy_eV": [0.0, 0.23, 2.65, 2.01, 1.75, 1.62, 1.55], "lengths_angstrom": {"C4–F283": [2.49, 2.31, 1.61, 1.42, 1.42, 1.42, 1.42], "F283–H284": [0.96, 0.93, 1.36, 2.26, 3.09, 4.16, 5.14]}}, "r²SCAN": {"distance_along_it_angstrom": [0.0, 0.56, 1.25, 2.1, 3.08, 4.12, 5.19], "uncorrected_energy_eV": [0.0, 0.17, 2.51, 2.0, 1.76, 1.66, 1.59], "lengths_angstrom": {"C4–F283": [2.46, 2.33, 1.63, 1.45, 1.45, 1.44, 1.45], "F283–H284": [0.96, 0.93, 1.42, 2.23, 3.11, 4.09, 5.07]}}}, "hydrogen's_vibrations_in_r²SCAN": {"moving_atoms_with_all_others_held": ["H284"], "harmonic_modes_per_cm": {"start": [784, 928, 3054], "top": ["653i", 388, 688], "end": [222, 273, 362]}, "zero_point_energy_to_add_eV": {"barrier": {"H": -0.229, "D": -0.162}, "reverse_barrier": {"H": 0.014, "D": 0.01}, "reaction_energy": {"H": -0.242, "D": -0.171}}}, "rates": {"about": "Estimates as (kT/h) exp(−barrier/kT), with any zero-point term above, and with no entropy or tunnelling. They are for atoms that already lie as at that end, so the supply of a reactant isn't in them. A barrier under 0.15 eV has none, nor has a path with no top between its ends, or an end that is held or that lies over a dip. The isotope ratio is from the harmonic partition functions of the modes above. An error of 0.1 eV is a factor of 18 at 125 °C, and of 6 at 400 °C.", "forward at 125 °C": {"log10_per_second": {"HSE06": -17.7, "HISS": -20.8, "LC-ωPBE": -20.3, "r²SCAN": -16.0, "r²SCAN+rVV10": -15.6, "RPBE": -13.8}, "spread_in_decades": 7.0, "rate_over_that_with_D_for_every_moving_H": 6.1}, "forward at 400 °C": {"log10_per_second": {"HSE06": -5.0, "HISS": -6.8, "LC-ωPBE": -6.5, "r²SCAN": -3.9, "r²SCAN+rVV10": -3.7, "RPBE": -2.7}, "spread_in_decades": 4.1, "rate_over_that_with_D_for_every_moving_H": 2.8}, "reverse at 125 °C": {"log10_per_second": {"HSE06": -1.1, "HISS": -3.5, "LC-ωPBE": -4.3, "r²SCAN": 1.2, "r²SCAN+rVV10": 1.1, "RPBE": 1.1}, "spread_in_decades": 5.5, "rate_over_that_with_D_for_every_moving_H": 1.3}, "reverse at 400 °C": {"log10_per_second": {"HSE06": 4.9, "HISS": 3.5, "LC-ωPBE": 2.9, "r²SCAN": 6.2, "r²SCAN+rVV10": 6.2, "RPBE": 6.2}, "spread_in_decades": 3.3, "rate_over_that_with_D_for_every_moving_H": 1.4}}, "electrons_in_HSE06": {"gap of 4H-SiC, eV": 3.13, "start": {"iao_charges": {"F283": -0.47, "H284": 0.44, "C4": -0.83}, "hirshfeld_spins": {"C4": 0.59}, "localised orbitals over the valence edge of 4H-SiC": [{"eV": -0.08, "spin": "up", "filling": 1.0, "largest_shares": {"C4": 0.32, "C45": 0.05, "C36": 0.05}}, {"eV": 2.62, "spin": "down", "filling": 0.0, "largest_shares": {"C4": 0.51}}]}, "top": {"iao_charges": {"F283": -0.34, "H284": 0.13, "C4": -0.62}, "hirshfeld_spins": {"H284": 0.39, "C4": 0.19, "F283": 0.07}, "localised orbitals over the valence edge of 4H-SiC": [{"eV": 1.06, "spin": "up", "filling": 1.0, "largest_shares": {"H284": 0.44, "C4": 0.19, "F283": 0.07}}, {"eV": 3.65, "spin": "down", "filling": 0.0, "largest_shares": {"C4": 0.23, "H284": 0.14, "F283": 0.07, "Si21": 0.04}}]}, "end": {"iao_charges": {"F283": -0.32, "H284": 0.01, "C4": -0.5}, "hirshfeld_spins": {"H284": 0.81}}}, "ends_in_HSE06": {"start": [{"atom": "F283", "bonds_angstrom": {"H284": 0.957}}, {"atom": "H284", "bonds_angstrom": {"F283": 0.957}}, {"atom": "C4", "bonds_angstrom": {"Si30": 1.828, "Si18": 1.833, "Si21": 1.834}, "bond_angles_degrees": [114.7, 116.0, 117.0]}], "end": [{"atom": "F283", "bonds_angstrom": {"C4": 1.423}}, {"atom": "H284", "bonds_angstrom": {}}, {"atom": "C4", "bonds_angstrom": {"F283": 1.423, "Si18": 1.881, "Si30": 1.885, "Si21": 1.89}, "bond_angles_degrees": [106.4, 106.6, 108.0, 110.9, 112.2, 112.4]}]}, "near_atoms_in_HSE06_angstrom": {"start": {"H284": [-0.39, 0.49, 0.28], "F283": [0.25, -0.18, 0.53], "O243": [0.8, -0.01, -2.02], "Si208": [1.22, -1.38, -1.28], "O282": [-1.45, 1.54, 0.35], "O261": [-0.1, -2.26, -0.86], "O273": [2.36, -1.19, -0.12], "O251": [0.92, 2.47, 0.34], "C4": [0.32, 0.03, 3.01], "Si198": [-0.53, 2.82, 0.93], "O271": [-1.6, -2.16, 1.35], "Si204": [-2.86, 0.8, 0.86], "Si214": [-0.55, -3.04, 0.47], "O262": [-3.44, -0.64, 0.31], "Si30": [-0.99, 1.24, 3.39], "Si18": [-0.09, -1.71, 3.43], "O268": [-1.08, -0.41, -3.76], "Si21": [2.05, 0.54, 3.33], "C14": [-1.77, -2.21, 2.78], "C1": [-0.54, 2.94, 2.78], "C45": [-0.97, 1.25, 5.27], "C33": [-0.09, -1.72, 5.29], "C36": [2.05, 0.52, 5.23], "O252": [5.46, 1.72, -1.8], "O245": [-3.37, -0.9, -4.96], "O254": [-5.29, 0.6, -4.03]}, "top, those over 0.1 Å from the start": {"H284": [0.0, 0.0, 0.0], "F283": [0.27, -0.06, 1.33], "O282": [-1.53, 1.61, 0.31], "O273": [2.26, -1.11, -0.09]}, "end, those over 0.1 Å from the start": {"H284": [-3.3, -0.09, -2.22], "F283": [0.32, -0.06, 1.42], "O243": [0.75, 0.06, -1.96], "O261": [-0.14, -2.14, -0.78], "O273": [2.23, -1.08, -0.06], "C4": [0.32, -0.01, 2.85]}}, "run_times": ["r²SCAN relaxation in our DFT code (282 atoms): 48 s on 16 vCPUs (AMD EPYC).", "r²SCAN single point with a search for lower states in our DFT code, 6 runs (281 to 283 atoms): 100 to 207 s each on 16 vCPUs (AMD EPYC, Intel Xeon).", "sketches of the reaction's routes from a model of springs: 2 s on 2 vCPUs (AMD EPYC).", "searches for saddles and their ends with a learned potential, and not DFT (283 atoms): 137 s on one shared H100.", "r²SCAN single point in our DFT code, 2 runs (283 atoms): 92 to 206 s each on 16 vCPUs (AMD EPYC, Intel Xeon).", "r²SCAN relaxation of a reaction's end in our DFT code, 4 runs (281 to 283 atoms): 113 to 371 s each on 16 vCPUs (AMD EPYC, AMD EPYC 9755, Intel Xeon).", "r²SCAN elastic band in our DFT code (283 atoms): 2,354 s on 16 vCPUs (Intel Xeon 6975P-C).", "HSE06 relaxation in our DFT code (282 atoms): 221 s on 16 vCPUs (AMD EPYC).", "HSE06 single point with a search for lower states in our DFT code, 2 runs (281 to 282 atoms): 27 to 29 s each on one H200.", "HSE06 relaxation of a reaction's end in our DFT code, 2 runs (283 atoms): 450 to 1,183 s each on 16 vCPUs (AMD EPYC, Intel Xeon).", "HSE06 elastic band in our DFT code (283 atoms): 13,371 s on 32 vCPUs (Intel Xeon).", "HSE06 single point with a search for lower states in our DFT code, 4 runs (282 to 283 atoms): 31 to 35 s each on one H100.", "HSE06 relaxation of a reaction's end in our DFT code (281 atoms): 21 s on one H200.", "HSE06 relaxation of a reaction's end in our DFT code (282 atoms): 15 s on one H100.", "HISS single point with a search for lower states in our DFT code, 4 runs (282 to 283 atoms): 45 to 49 s each on one H100.", "HISS single point with a search for lower states in our DFT code, 2 runs (281 to 282 atoms): 43 to 53 s each on one H200.", "RPBE single point with a search for lower states in our DFT code, 6 runs (281 to 283 atoms): 81 to 349 s each on 16 vCPUs (AMD EPYC, Intel Xeon).", "r²SCAN+rVV10 single point with a search for lower states in our DFT code, 6 runs (281 to 283 atoms): 80 to 480 s each on 16 vCPUs (AMD EPYC, Intel Xeon).", "LC-ωPBE single point with a search for lower states in our DFT code, 4 runs (282 to 283 atoms): 60 to 71 s each on one H100.", "LC-ωPBE single point with a search for lower states in our DFT code, 2 runs (281 to 282 atoms): 68 to 72 s each on one H200.", "r²SCAN displacements of hydrogen in our DFT code, 3 runs (283 atoms): 389 to 1,317 s each on 16 vCPUs (Intel Xeon)."]}